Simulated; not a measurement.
{"formula": "LiGa", "space_group": "Fd-3m", "property": "phonon-limited electrical resistivity", "method": {"name": "Harmonic phonons and their coupling to the electrons by linear response in r²SCAN, without spin–orbit coupling, and then the Boltzmann equation, whose result our own script scales to the converged plasma energy", "program": "dft", "known_error": "In our tests it gave 0.35 to 1.6 times the measured resistivities of 37 compounds, and typically 0.85 times."}, "notes": ["The mesh of phonons stands for a supercell 13 Å wide. The electrons' smearing of 0.4 eV, with which the phonons were calculated, can hide a weak charge-density wave. For the sums over the Fermi surface, the phonons and their coupling were interpolated onto a much denser mesh.", "The wire is a square one along an edge of the cubic cell, whose walls scatter every electron diffusely. Wires in other directions may differ: in our two tests on cubic metals, they gave up to 7% more in NiAl, and about twice as much in ReO₃.", "In our tests on 20 superconductors, λ in r²SCAN was typically 1.5 times the value inferred from experiment."], "caution": "Some of these results are doubtful; see the notes after them.", "values": {"resistivity_300K_microohm_cm": 37, "resistivity_rise_300K_percent_per_K": 0.36, "resistivity_77K_microohm_cm": 6.0, "resistivity_of_8nm_wire_along_best_of_three_axes_300K_microohm_cm": 180, "current_weighted_mean_free_path_300K_nm": 51, "drude_lifetime_300K_fs": 33, "electronic_thermal_conductivity_by_wiedemann_franz_300K_W_per_m_K": 20, "plasma_energy_eV": 2.0, "root_mean_square_fermi_speed_1e6_m_per_s": 0.45, "states_of_both_spins_at_fermi_level_per_eV_per_atom": 0.11, "electron_phonon_coupling_lambda": 0.22, "transport_electron_phonon_coupling": 0.26, "phonon_energy_below_which_half_of_the_transport_coupling_lies_meV": 18, "phonon_energy_below_which_half_of_the_resistivity_at_77K_lies_meV": 9.9}, "structure": {"origin_choice": 2, "cell": {"a": 6.171}, "sites": [["Li", "8a", 0.125, 0.125, 0.125], ["Ga", "8b", 0.375, 0.375, 0.375]], "relaxed_in": "r²SCAN", "starting_structure": "a measured one from the Crystallography Open Database"}, "ground_state": {"method": "r²SCAN", "program": "dft", "energy_above_hull_meV_per_atom": 11, "magnetic_order": "none"}, "notes_on_the_results": {"notes": ["Its bands change steeply within kT of the Fermi level, as in a semimetal, so the values depend strongly on where the functional puts the bands' edges.", "The ground state is a semimetal, whose bands overlap by under 0.5 eV, so the values depend strongly on where the functional puts the bands' edges. Two such crystals that we compared with measurements got only about a third of their measured resistivities.", "In μΩ cm, the resistivity is 1207 times the transport coupling, λ_tr, over the square of the plasma energy in eV, times 0.96 for how fully 300 K excites the phonons, and times 0.50 for the rest: the current favours the states that scatter least, and the bands change within kT of the Fermi level. The rise with temperature and the value at 77 K are by Ziman's formula, which at 77 K lay 10 to 80% above the full Boltzmann equation in our tests.", "The mean free path isn't scaled to the converged plasma energy, and its convergence with the mesh for the Fermi surface wasn't checked. With an eighth of the points on the mesh for the Fermi surface, the resistivity comes out 7% higher, and the wire's differs by 1%. That is usually mostly the coarser mesh's own error, and no error bar. The density of states on the mesh for the Fermi surface is 6% above the converged one, so λ is probably about as much too high. The figure that is given for the states at the Fermi level is the converged one, and not the mesh's. The phonons' own mesh wasn't refined. The phonons were calculated directly at none of the wavevectors that would double the primitive cell, so an instability there could be missed."]}, "run_times": {"this_property": ["r²SCAN single point (4 atoms, 6×6×6 k-mesh): 4 s on 4 vCPUs (Intel Xeon).", "r²SCAN relaxation, 2 runs (4 atoms, 2 steps): 6 s (9×9×9 k-mesh) and 11 s (15×15×15 k-mesh) on 4 vCPUs (Intel Xeon).", "r²SCAN DFPT electron–phonon coupling with its ground state, Boltzmann resistivity and Eliashberg equations (4 atoms, 9×9×9 k-mesh, 3×3×3 q-mesh, 22×22×22 fine k- and q-mesh): 5.7 min on 16 vCPUs (Intel Xeon).", "Together these used 93 vCPU-minutes."]}}